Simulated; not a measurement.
{"formula": "BaSi2", "space_group": "Pnma", "property": "electric field gradients and quadrupole couplings", "method": {"name": "r²SCAN", "program": "dft", "known_error": "In our tests on 74 crystals, 83 quadrupole couplings of various elements lay typically 10% from the measured ones, and within 25% four times in five, though small ones can be far off."}, "notes": ["The gradients are for atoms at rest. Vzz is the tensor's principal value of largest size. A coupling is the size of eQVzz/h, for the isotope's tabulated quadrupole moment Q (Stone, IAEA, INDC(NDS)-0833, 2021). A site's number counts its element's sites in the structure's order."], "caution": "Some of these results are doubtful; see the notes after them.", "values": {"sites": {"Ba1": {"Vzz_1e21_V_per_m2": 2.22, "asymmetry": 0.59, "Vzz_axis": "at 51° to its shortest bond (to Si)", "isotope": "137Ba", "quadrupole_coupling_size_MHz": 12.7, "highest_NQR_line_MHz": 6.69}, "Ba2": {"Vzz_1e21_V_per_m2": 3.44, "asymmetry": 0.45, "Vzz_axis": "at 35° to its shortest bond (to Si)", "isotope": "137Ba", "quadrupole_coupling_size_MHz": 19.7, "highest_NQR_line_MHz": 10.2}, "Si1": {"Vzz_1e21_V_per_m2": 1.22, "asymmetry": 0.17}, "Si2": {"Vzz_1e21_V_per_m2": -1.98, "asymmetry": 0.25}, "Si3": {"Vzz_1e21_V_per_m2": 0.86, "asymmetry": 0.85}}}, "structure": {"cell": {"a": 9.021, "b": 6.762, "c": 11.601}, "sites": [["Ba", "4c", 0.0141, 0.25, 0.1923], ["Ba", "4c", 0.3418, 0.25, 0.9048], ["Si", "4c", 0.1981, 0.25, 0.4666], ["Si", "4c", 0.4141, 0.25, 0.5897], ["Si", "8d", 0.1947, 0.0734, 0.6445]], "relaxed_in": "r²SCAN", "starting_structure": "a calculated one from the Materials Project"}, "ground_state": {"method": "r²SCAN", "program": "dft", "energy_above_hull_meV_per_atom": 0, "magnetic_order": "none"}, "notes_on_the_results": {"notes": ["Where the asymmetry is near 1, Vzz's sign and axis say little.", "The remaining notes are on the crystal's structure and ground state.", "At its size, the gap in r²SCAN is typically 20 to 40% too narrow, by our tests, and can be under half the real one."]}, "run_times": {"this_property": ["r²SCAN single point with electric field gradients (24 atoms, 60 k-points): 11 s on 16 vCPUs (AMD EPYC)."]}}